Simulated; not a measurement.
{"formula": "MgCu5Ga7", "space_group": "Imm2", "property": "electric field gradients and quadrupole couplings", "method": {"name": "r²SCAN", "program": "dft", "known_error": "In our tests on 74 crystals, 83 quadrupole couplings of various elements lay typically 10% from the measured ones, and within 25% four times in five, though small ones can be far off."}, "notes": ["The gradients are for atoms at rest. Vzz is the tensor's principal value of largest size. A coupling is the size of eQVzz/h, for the isotope's tabulated quadrupole moment Q (Stone, IAEA, INDC(NDS)-0833, 2021). A site's number counts its element's sites in the structure's order."], "caution": "Some of these results are doubtful; see the notes after them.", "structure": {"cell": {"a": 5.102, "b": 8.752, "c": 8.469}, "sites": [["Mg", "2a", 0, 0, 0], ["Cu", "2b", 0, 0.5, 0.2833], ["Cu", "8e", 0.2476, 0.2517, 0.7731], ["Ga", "2a", 0, 0, 0.3686], ["Ga", "2a", 0, 0, 0.6691], ["Ga", "2b", 0, 0.5, 0.7625], ["Ga", "4d", 0, 0.314, 0.5162], ["Ga", "4d", 0, 0.336, 0.0321]], "relaxed_in": "r²SCAN", "starting_structure": "a calculated one from the Alexandria database"}, "values": {"sites": {"Mg": {"Vzz_1e21_V_per_m2": 0.08, "asymmetry": 0.09, "isotope": "25Mg", "quadrupole_coupling_size_MHz": 0.38, "highest_NQR_line_MHz": 0.114}, "Cu1": {"Vzz_1e21_V_per_m2": -2.11, "asymmetry": 0.75, "Vzz_axis": "along b", "isotope": "63Cu", "quadrupole_coupling_size_MHz": 11.2, "highest_NQR_line_MHz": 6.1}, "Cu2": {"Vzz_1e21_V_per_m2": -1.51, "asymmetry": 0.57, "Vzz_axis": "along a (towards a neighbouring Cu)", "isotope": "63Cu", "quadrupole_coupling_size_MHz": 8.04, "highest_NQR_line_MHz": 4.24}, "Ga1": {"Vzz_1e21_V_per_m2": -4.64, "asymmetry": 0.87, "isotope": "69Ga", "quadrupole_coupling_size_MHz": 19.2, "highest_NQR_line_MHz": 10.7}, "Ga2": {"Vzz_1e21_V_per_m2": -6.74, "asymmetry": 0.18, "isotope": "69Ga", "quadrupole_coupling_size_MHz": 27.9, "highest_NQR_line_MHz": 14.0}, "Ga3": {"Vzz_1e21_V_per_m2": 2.83, "asymmetry": 0.79, "isotope": "69Ga", "quadrupole_coupling_size_MHz": 11.7, "highest_NQR_line_MHz": 6.43}, "Ga4": {"Vzz_1e21_V_per_m2": 5.95, "asymmetry": 0.95, "isotope": "69Ga", "quadrupole_coupling_size_MHz": 24.6, "highest_NQR_line_MHz": 14.0}, "Ga5": {"Vzz_1e21_V_per_m2": -5.38, "asymmetry": 0.68, "isotope": "69Ga", "quadrupole_coupling_size_MHz": 22.2, "highest_NQR_line_MHz": 12.0}}}, "ground_state": {"method": "r²SCAN", "program": "dft", "energy_above_hull_meV_per_atom": 62, "magnetic_order": "none"}, "notes_on_the_results": {"notes": ["At Cu2, a coarser mesh of k-points changes the gradient by 5%.", "By Löwdin's projections, Cu1's d orbitals hold 9.73 electrons, and dxy + dx²−y² − (dxz + dyz)/2 − dz² is 0.00, with z along the axis of Vzz; Cu2's d orbitals hold 9.71 electrons, and dxy + dx²−y² − (dxz + dyz)/2 − dz² is −0.01, with z along the axis of Vzz. These counts move charge from anions to cations, so they compare only between sites with like neighbours, and to about 0.03 electron. A positive imbalance makes Vzz more positive, but uneven p orbitals, which aren't counted, often outweigh it.", "At Mg, Ga1, Ga2, Ga3, Ga4 and Ga5, a coarser mesh of k-points may change the gradient by up to a quarter, or by 0.04 × 10²¹ V/m² where it is small.", "Where the asymmetry is near 1, Vzz's sign and axis say little."]}, "run_times": {"this_property": ["r²SCAN single point with electric field gradients, 2 runs (13 atoms): 28 s (500 k-points) and 74 s (1,215 k-points) on 16 vCPUs (Intel Xeon).", "r²SCAN single point (13 atoms, 500 k-points): 72 s on 16 vCPUs (Intel Xeon).", "Together these used 46 vCPU-minutes."]}}